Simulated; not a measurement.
{"formula": "Ag2In2SiS6", "space_group": "Cc", "property": "surface energy and band edges", "of": {"face": "(1 1 -1)", "terminations": ["Ag0.5S (out of AgS), with InS at 0.13 Å beneath it as cut", "0.5 Ag (out of AgS), with AgInS6 at 2.09 Å beneath it as cut"]}, "method": {"name": "r²SCAN on a slab", "program": "dft"}, "notes": ["The cut shares one plane's atoms unevenly between the two sides, and a face that ends in a whole plane can have very different values.", "The cut breaks 4.6 Ag–S (2.54 to 2.75 Å) and 3.4 In–S (2.48 to 2.53 Å) bonds per nm², for the two new faces together.", "The slab's two sides differ, so its energy and stress are their means, and any pair of numbers is in the order of the terminations.", "The slab is bare and stoichiometric. A learned potential (PET-OMat) chose its cut.", "The remaining notes are on the crystal's structure and ground state.", "r²SCAN puts Cu's and Ag's filled d levels too high, so such a compound's gap is typically 0.6 to 1.1 eV too narrow, and can close."], "caution": "Some of these results are doubtful; see the notes after them.", "structure": {"cell": {"a": 12.247, "b": 7.209, "c": 12.225, "beta": 109.39}, "sites": [["Ag", "4a", 0, 0.0871, 0], ["Ag", "4a", 0.1998, 0.2908, 0.6515], ["In", "4a", 0.019, 0.4055, 0.3023], ["In", "4a", 0.3388, 0.0616, 0.0001], ["Si", "4a", 0.2722, 0.2327, 0.2445], ["S", "4a", 0.0087, 0.2633, 0.4838], ["S", "4a", 0.2021, 0.2564, 0.0613], ["S", "4a", 0.2011, 0.003, 0.7994], ["S", "4a", 0.2231, 0.474, 0.3183], ["S", "4a", 0.393, 0.2293, 0.6156], ["S", "4a", 0.4551, 0.2401, 0.2957]], "relaxed_in": "r²SCAN", "starting_structure": "a calculated one from the Materials Project", "slab": {"atoms": 132, "thickness_A": 17.5, "surface_cell": {"a": 12.26, "b": 14.21, "gamma": 90.2}}}, "values": {"mean_surface_energy_J_per_m2": null, "ionisation_energy_eV": null, "electron_affinity_eV": null}, "ground_state": {"method": "r²SCAN", "program": "dft", "energy_above_hull_meV_per_atom": 0, "magnetic_order": "none"}, "notes_on_the_results": {"notes": ["As cut, the slab has an electric field inside, from a polar cut or from charge that passes between its sides, and it wasn't relaxed. Another termination of this face needn't have one. Such a field tilts a slab's levels, and makes its energy depend on its thickness. So its figures are unreliable, and none is given as a value."], "on_the_method": {"known_error": "None applies, since it gives no value."}}, "run_times": {"this_property": ["The learned potential PET-OMat, first guess at the structure, which DFT may not use (22 atoms): 8 s on 4 vCPUs (Intel Xeon).", "The learned potential PET-OMat, screening and relaxations of candidate slabs, 5 runs (at most 128 atoms): from 1.8 min (1 face) to 8.4 min (14 faces) on 16 vCPUs (AMD EPYC), summing to 19 min.", "r²SCAN single point, 29 runs: from 21 s (44 atoms, 6 k-points, cell with vacuum) to 11 min (88 atoms, 40 k-points, cell with vacuum) on 16 vCPUs (AMD EPYC), summing to 75 min.", "r²SCAN single point, 6 runs: from 32 s (22 atoms, 3×3×3 k-mesh) to 46 s (22 atoms, 28 k-points) on 4 vCPUs (AMD EPYC), summing to 4.1 min.", "r²SCAN relaxation in a fixed cell, 5 runs (cell with vacuum): from 57 s (44 atoms, 6 k-points, 8 steps) to 2.7 min (110 atoms, 4 k-points, 8 steps) on 16 vCPUs (AMD EPYC), summing to 7.3 min.", "r²SCAN single point with band energies, 2 runs (cell with vacuum): 2.8 min (66 atoms, 12 k-points, bands at 17 k-points) and 4.3 min (110 atoms, 4 k-points, bands at 14 k-points) on 16 vCPUs (AMD EPYC).", "r²SCAN single point with band energies, 2 runs (22 atoms, bands at 1 k-point): 27 s (18 k-points) and 37 s (32 k-points) on 4 vCPUs (AMD EPYC).", "HSE06 single point (22 atoms, 32 k-points): 32 s on 32 vCPUs (AMD EPYC).", "HSE06 single point, 2 runs (cell with vacuum): 3.9 min (66 atoms, 1 k-point) and 34 min (44 atoms, 6 k-points) on 16 vCPUs (AMD EPYC).", "Together these used 40 vCPU-hours.", "These runs were for 8 cuts of its faces together."]}}